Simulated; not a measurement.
{"formula": "KV3O8", "space_group": "P2_1/m", "property": "Seebeck coefficient against doping and temperature", "of": {"carriers": "electrons"}, "method": {"name": "Boltzmann equation at a constant relaxation time, on HSE06's bands with spin–orbit coupling, as our own script fitted them to its levels and r²SCAN's", "program": "The DFT code and BoltzTraP2 26.3.1", "known_error": "In our only tests with gaps over 1 eV in r²SCAN, on three oxides and TiCoSb, whose gaps reach 2.2 eV, it fell short of all 14 measured coefficients, typically by a third."}, "notes": ["BoltzTraP2 interpolated the bands from 128 k-points that symmetry leaves distinct, and misses further points near the edges by about 2 meV.", "Each mass is that of one parabolic band with as many electrons and the same conductivity or Seebeck coefficient.", "While one sign of carrier conducts, the coefficient depends on how the relaxation time changes with energy, and not on its length. The second set of values has scattering in proportion to the density of states, which in doped crystals missed measurements by more, nearly always falling short, and sometimes had the wrong sign.", "The highest power factor is sought among the dopings of 10¹⁷ to 10²¹ per cm³ that give the coefficient the carriers' own sign, and leave the Fermi level within 0.5 eV of the gap.", "Doping only moves the Fermi level in the static crystal's bands, which is crude at 10²¹ per cm³. Phonon drag and polarons are left out, and whether the crystal can be so doped or so heated isn't calculated.", "The remaining notes are on the crystal's structure and ground state.", "In our tests on thirteen oxides of pentavalent V, the gap in r²SCAN was from 13% narrower than the measured one to 30% wider, and more often wider."], "caution": "Some of these results are doubtful; see the notes after them.", "values": {"net_doping_per_cm3": [1e+18, 1e+19, 1e+20, 1e+21], "seebeck_coefficient_microvolt_per_K": {"300 K": [-648, -450, -252, -71], "600 K": [-706, -507, -309, -113], "900 K": [-737, -539, -340, -142]}, "seebeck_coefficient_with_scattering_by_density_of_states_microvolt_per_K": {"300 K": [-630, -432, -236, -56], "600 K": [-686, -488, -290, -90], "900 K": [-715, -516, -317, -116]}, "seebeck_coefficient_by_axis_microvolt_per_K": {"best conducting": {"300 K": [-648, -450, -252, -74], "600 K": [-707, -509, -311, -115], "900 K": [-741, -543, -344, -148]}, "second": {"300 K": [-648, -450, -252, -67], "600 K": [-704, -505, -307, -109], "900 K": [-731, -533, -334, -133]}, "third": {"300 K": [-599, -401, -209, -88], "600 K": [-730, -532, -339, -186], "900 K": [-784, -586, -389, -198]}}, "conductivity_over_relaxation_time_1e18_per_ohm_m_s": {"300 K": [0.0095, 0.095, 0.94, 8.2], "600 K": [0.0082, 0.082, 0.81, 7.1], "900 K": [0.0068, 0.068, 0.67, 5.8]}, "conductivity_over_relaxation_time_by_axis_1e18_per_ohm_m_s": {"best conducting": {"300 K": [0.016, 0.16, 1.6, 14], "600 K": [0.014, 0.14, 1.4, 12], "900 K": [0.012, 0.12, 1.1, 10]}, "second": {"300 K": [0.013, 0.13, 1.2, 11], "600 K": [0.011, 0.11, 1.1, 9.2], "900 K": [0.0088, 0.088, 0.86, 7.4]}, "third": {"300 K": [0.00018, 0.0018, 0.016, 0.097], "600 K": [0.00013, 0.0013, 0.013, 0.13], "900 K": [0.00013, 0.0013, 0.013, 0.14]}}, "fermi_level_above_the_conduction_band_bottom_eV": {"300 K": [-0.14, -0.08, -0.02, 0.09], "600 K": [-0.32, -0.2, -0.08, 0.08], "900 K": [-0.53, -0.35, -0.17, 0.04]}, "conductivity_mass_in_electron_masses": {"300 K": [3.0, 3.0, 3.0, 3.4], "600 K": [3.4, 3.4, 3.5, 4.0], "900 K": [4.1, 4.1, 4.2, 4.8]}, "seebeck_mass_in_electron_masses": {"300 K": [3.3, 3.3, 3.2, 2.4], "600 K": [2.6, 2.6, 2.5, 2.1], "900 K": [2.2, 2.2, 2.2, 1.9]}, "highest_power_factor_over_relaxation_time_1e10_W_per_m_K2_s": {"300 K": 7.0, "600 K": 11, "900 K": 13}, "doping_at_that_power_factor_per_cm3": {"300 K": 3e+20, "600 K": 4e+20, "900 K": 6e+20}, "seebeck_coefficient_at_that_power_factor_microvolt_per_K": {"300 K": -171, "600 K": -181, "900 K": -188}, "gap_of_these_bands_eV": 3.46}, "structure": {"cell": {"a": 5.001, "b": 8.396, "c": 7.702, "beta": 98.37}, "sites": [["K", "2e", 0.0387, 0.25, 0.4395], ["V", "2e", 0.0735, 0.25, 0.9268], ["V", "4f", 0.4463, 0.5543, 0.1879], ["O", "2e", 0.4068, 0.25, 0.739], ["O", "2e", 0.8901, 0.25, 0.0789], ["O", "4f", 0.1226, 0.6003, 0.2319], ["O", "4f", 0.3179, 0.0877, 0.9942], ["O", "4f", 0.4205, 0.5652, 0.6638]], "relaxed_in": "r²SCAN", "starting_structure": "a calculated one from the Materials Project"}, "ground_state": {"method": "r²SCAN", "program": "dft", "energy_above_hull_meV_per_atom": 0, "magnetic_order": "none"}, "notes_on_the_results": {"notes": ["The bands are r²SCAN's, corrected by a fit to HSE06's own levels at 49 k-points. Near the edges the fit misses a point that is left out of it by about 10 meV, on average.", "The bands have a gap of 3.46 eV, against a gap of 2.31 eV in r²SCAN with spin–orbit coupling.", "Within 0.3 eV of their bottom, the conduction bands have minima at the zone-boundary point k = (0.5, 0, −0.5) (one valley). Here k is in the reciprocal axes of the conventional cell. Near the valence band's top the fit misses one of HSE06's own levels by 32 meV. Valleys with a barrier of under 15 meV between them count as one.", "The values without an axis are for grains of all orientations side by side. In so low a symmetry the axes are the conductivity's principal ones, which are found anew at each doping and temperature. It can conduct under 5% as well along the third as it does at best, so the coefficient there is of little use."]}, "run_times": {"this_property": ["r²SCAN+SOC single point with band energies, 4 runs (24 atoms, 36 k-points): from 12 s (bands at 7 k-points) to 69 s (bands at 60 k-points) on 16 vCPUs, summing to 3.2 min.", "Gaussian-process model of a hybrid's correction to the bands, 4 runs: 1 to 3 s each on 4 vCPUs (AMD EPYC), summing to 8 s.", "HSE06+SOC single point with band energies, 4 runs (24 atoms, 12 k-points, light settings): from 1.8 min (bands at 9 k-points) to 3.5 min (bands at 12 k-points) on 32 vCPUs (Intel Xeon), summing to 11 min.", "BoltzTraP2, band interpolation and Boltzmann transport (24 atoms, 18 bands, 128 irreducible k-points): 5 s on 4 vCPUs (AMD EPYC).", "BoltzTraP2, band interpolation and search for valleys (24 atoms, 18 bands, 128 irreducible k-points): 2 s on 4 vCPUs (AMD EPYC).", "Together these used 6.5 vCPU-hours."]}}